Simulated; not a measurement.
{"formula": "La2Cr2C3", "space_group": "C2/m", "property": "plasma frequency and Fermi velocity", "method": {"name": "r²SCAN", "program": "The DFT code and BoltzTraP2 26.3.1", "known_error": "In our tests on 28 metals, its plasma frequencies missed the measured ones by 13% in the median and were mostly too high, most of all in the magnets Fe and FeSn, at 1.7 and 2.6 times the measured."}, "notes": ["BoltzTraP2 interpolated the bands from 764 irreducible k-points. The sums over the Fermi surface are at 300 K, without spin–orbit coupling. The plasma frequency is Drude's, unscreened. All electrons are taken to have one mean free path λ, which isn't calculated. Correlations that make electrons heavier are left out.", "These are the figures of the magnetic order that is given, and can change much with that order.", "The remaining notes are on the crystal's structure and ground state.", "r²SCAN puts the magnetic metals Cr, Fe and Co too low in energy beside many of their compounds, so one that has been made can seem unstable, most of all where that element is among its competing phases.", "r²SCAN can give a metal moments that are too large, or that the real one lacks, and can choose the wrong order."], "values": {"plasma_frequency_eV": 2.1, "rms_fermi_velocity_1e5_m_per_s": 2.49, "resistivity_times_mean_free_path_1e-16_ohm_m2": 30.3, "lowest_plasma_frequency_eV": 1.36, "highest_plasma_frequency_eV": 2.84, "resistivity_times_mean_free_path_along_best_axis_1e-16_ohm_m2": 18.8, "resistivity_times_mean_free_path_along_worst_axis_1e-16_ohm_m2": 64.0}, "structure": {"cell": {"a": 10.499, "b": 3.538, "c": 6.653, "beta": 122.26}, "sites": [["La", "4i", 0.4259, 0, 0.6657], ["Cr", "4i", 0.1993, 0, 0.0783], ["C", "2a", 0, 0, 0], ["C", "4i", 0.2069, 0, 0.7822]], "relaxed_in": "r²SCAN", "starting_structure": "a calculated one from the Alexandria database"}, "ground_state": {"method": "r²SCAN", "program": "dft", "energy_above_hull_meV_per_atom": 42, "magnetic_order": "antiferromagnetic"}, "notes_on_the_results": {"notes": ["The plasma frequency is 2.84 eV along b, 1.83 at 25° from [101] and 1.36 at 4° from [10−1], with a root mean square of 2.10. On their own k-mesh, these sums have 0.41 states per eV and atom at the Fermi level.", "The resistivity times λ is 18.8 × 10⁻¹⁶ Ω m² along b, 33.1 at 19° from the normal to the ab plane and 64.0 at 19° from a, with a harmonic mean of 30.3.", "The remaining notes are on the crystal's structure and ground state.", "Another structure of this formula, one built by analogy with a form of Sm₂Cr₂C₃, in space group C2/m too but with its atoms arranged differently, lies 21 meV per atom below the crystal."]}, "run_times": {"this_property": ["r²SCAN single point with band energies, 6 runs (14 atoms, 576 k-points, spin-polarised): from 34 s (bands at 382 k-points) to 73 s (bands at 320 k-points) on 16 vCPUs, summing to 4.9 min.", "BoltzTraP2, band interpolation and Boltzmann transport, 3 runs (14 atoms, 16 bands): from 4 s (111 irreducible k-points) to 11 s (764 irreducible k-points) on 4 vCPUs (AMD EPYC), summing to 20 s.", "Together these used 80 vCPU-minutes."]}}